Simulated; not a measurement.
{"formula": "CeCl3F", "space_group": "C2/m", "property": "refractive index and optical absorption", "method": {"name": "r²SCAN+rVV10 by independent particles, moved to HSE06's gap, without excitons, local fields, phonons or spin–orbit coupling", "program": "dft", "known_error": "In our tests on 54 crystals with direct gaps over 1.2 eV, it missed the refractive index measured below the gap by 3% on average, while Abbe numbers were about a quarter too high, and absorption near the edge was often only half the measured."}, "notes": ["r²SCAN+rVV10 misplaces the f levels of Ce, so the transitions from or to them are unreliable.", "The onsets share the error of HSE06's gap. In our three tests on gaps that end in an empty f level, HSE06 without spin–orbit coupling lay 0 to 1.1 eV above the measured optical gap."], "caution": "Some of these results are doubtful; see the notes after them.", "structure": {"cell": {"a": 10.413, "b": 8.339, "c": 7.612, "beta": 135.97}, "sites": [["Ce", "4i", 0.1234, 0, 0.393], ["Cl", "4i", 0.2079, 0, 0.138], ["Cl", "8j", 0.0448, 0.3106, 0.2748], ["F", "4i", 0.158, 0, 0.7112]], "relaxed_in": "r²SCAN+rVV10", "starting_structure": "a calculated one from the Alexandria database"}, "values": {"refractive_index_at_long_wavelengths": 2.2, "electronic_permittivity": 4.85, "refractive_index_at_589_nm": 2.64, "refractive_index_at_589_nm_by_polarisation": {"at 7° from a": 2.47, "nearly perpendicular to the ab plane": 2.55, "along b": 2.87}, "birefringence_at_long_wavelengths": 0.226, "birefringence_at_589_nm": 0.4, "abbe_number": null, "onset_of_direct_absorption_at_1_per_μm_eV": 2.28, "onset_above_band_gap_eV": 0.19, "onset_of_direct_absorption_at_10_per_μm_eV": 2.4, "direct_absorption_at_589_nm_per_μm": 0, "efficiency_of_an_ideal_solar_cell_0.5_μm_thick_by_direct_absorption_percent": 15.7}, "ground_state": {"method": "r²SCAN+rVV10", "program": "dft", "energy_above_hull_meV_per_atom": 35, "magnetic_order": "none"}, "notes_on_the_results": {"notes": ["Every transition is moved up by 1.08 eV, which makes the least direct gap 2.17 eV, as in HSE06. The band gap in HSE06 is 2.09 eV, and without phonons nothing is absorbed between the two.", "The transition across r²SCAN+rVV10's least direct gap, at Γ, is forbidden or nearly so: its Kane energy 2|p|²/m is under 0.01 eV. No transition at that point up to 3.0 eV higher has a mean Kane energy of 1 eV.", "The polarisations' onsets lie close together: their spread, from where one reaches 1 per μm to where all do, is 0.06 eV.", "Up to 9 eV, the mean ε₂, smoothed by 0.1 eV, has a peak of 7.1 at 2.9 eV.", "The mean index rises by 0.5790 from 656 to 486 nm, for an Abbe number of 2.8, which doesn't count, since the crystal absorbs at or near those wavelengths.", "Sunlight (AM1.5G) offers 12.7 mA/cm² above the band gap of 2.09 eV, of which a film 500 nm thick on a mirror, with no reflection at its front, absorbs 9.5 by direct transitions. With only the radiative loss of a perfect absorber with that gap, a film's efficiency would be 15.7%.", "Spin–orbit coupling, which is left out, narrows the least direct gap by 0.18 eV, and may move the onsets by as much. The absorption at 589 nm could then be much stronger.", "The remaining notes are on the crystal's structure and ground state.", "The crystal's relaxation moved far from the starting structure.", "The crystal's strongest bonds, judged by their lengths, formed layers before its relaxation, and now form a three-dimensional network.", "At its size, the gap in r²SCAN+rVV10 is typically 20 to 40% too narrow, by our tests, and can be under half the real one."]}, "run_times": {"this_property": ["HSE06 single point (10 atoms, 4×4×4 k-mesh): 46 s on 16 vCPUs (AMD EPYC).", "r²SCAN+rVV10 single point with independent-particle optics (10 atoms, 72 k-points, 36-point k-mesh for the optics, 108 bands, k·p interpolation between the k-points): 55 s on 4 vCPUs (Intel Xeon).", "r²SCAN+rVV10 single point with independent-particle optics (10 atoms, 72 k-points, 1 k-point for the optics, 40 empty bands): 47 s on 4 vCPUs (AMD EPYC).", "Together these used 19 vCPU-minutes."]}}